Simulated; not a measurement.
{"formula": "VWPt2", "space_group": "Cmmm", "property": "magnetic ground state among collinear orders", "method": {"name": "r²SCAN", "program": "dft", "known_error": "On metals of V to Ni other than oxides and halides in our tests, it told rightly whether a magnet has a net moment or is an antiferromagnet in 82 of 96, made strong magnets' net moments 14% too large on average, and gave moments to 13 of 22 that have no magnetic order. Its competing phases and elements may have used any of our builds. Put on one zero, their energies agreed within 0.13 meV per atom in nine of ten, but about one magnetic run in fifty ended in another state."}, "notes": ["The moments are spins alone, and a site's is that within a sphere whose radius is about 0.4 of its atom's shortest bond.", "The values with spin–orbit coupling rest on a further run, with no atom moved and the spins started along c. All the others leave it out.", "Plain r²SCAN's moments in the antiferromagnetic metals that we tested were about right where the measured ones are large, but 1 to 2 μB too high where those are about 2 μB or less. Plain r²SCAN also gives moments, small or large, to many metals that have no magnetic order."], "caution": "Some of these results are doubtful; see the notes after them.", "structure": {"cell": {"a": 5.408, "b": 8.074, "c": 2.711}, "sites": [["V", "2a", 0, 0, 0], ["W", "2b", 0.5, 0, 0], ["Pt", "4f", 0.25, 0.25, 0.5]], "relaxed_in": "r²SCAN", "starting_structure": "a calculated one from the Alexandria database"}, "values": {"magnetic_order": "antiferromagnetic", "kind_of_order_is_decided_in_this_method": true, "net_moment_μB_per_formula_unit": 0.0, "site_moments_μB": {"V": [1.26, -1.26], "W": [0.18, -0.18]}, "with_spin_orbit": {"sizes_of_spin_moments_μB": {"V": 1.26, "W": 0.16}}, "without_it_on_the_same_k_points": {"sizes_of_spin_moments_μB": {"V": 1.27, "W": 0.17}}, "list_of_orders": [{"order": "the ground state's order (spins opposed in all of the V–V pairs at 2.71 Å and all at 4.85 Å)", "energy_meV_per_magnetic_atom": -68}, {"order": "spins opposed in all of the V–V pairs at 2.71 Å and none at 4.85 Å", "energy_meV_per_magnetic_atom": -56}, {"order": "spins opposed in all of the V–V pairs at 2.71 Å and half at 4.85 Å", "energy_meV_per_magnetic_atom": -36}, {"order": "spins opposed in half of the V–V pairs at 2.71 Å and all at 4.85 Å (0.9 μB on V)", "energy_meV_per_magnetic_atom": -8.3}, {"order": "parallel spins (0.7 μB on V)", "energy_meV_per_magnetic_atom": 0}]}, "ground_state": {"method": "r²SCAN", "program": "dft", "energy_above_hull_meV_per_atom": 50}, "notes_on_the_results": {"notes": ["By their coarse meshes of k-points, the list's energies can be several meV off.", "Spins are opposed in all of the V–V pairs at 2.71 Å.", "This is the lowest state found from 11 collinear starts. The list's distances and energies, per V, are from rougher runs with fewer k-points, on the structure relaxed from parallel spins. With the two compared states relaxed and with the full k-points, this state lies 70 meV per V below parallel spins. The list leaves out further states, from −6.9 up."]}}